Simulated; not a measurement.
{"formula": "TlDySe2", "space_group": "R-3m", "property": "point defect", "of": {"defect": "Se vacancy"}, "method": {"name": "DD-RSH-CAM supercell at one k-point, with the atoms held where r²SCAN+rVV10 left them after a search in PBEsol, and corrected for its size", "program": "VASP 6.6.1, with our DFT code for the band gap and the permittivities, our DFT code for the step to the valence-band top, and pydefect 0.10.1 for the correction", "known_error": "Seven anion vacancies' levels were 0.2 eV from measured ones on average. Any check of this hybrid's levels against measurement, here or in the notes, used r²SCAN's step from the supercell's highest filled level to the valence-band top. None was repeated with the hybrid's own step, which is used here. That step is calculated in our DFT code, and is taken to be the same in VASP."}, "notes": ["Charges from +2 to 0 were calculated, in a supercell of 48 atoms whose images lie 11.5 Å apart. There, at one mean-value k-point, away from Γ, VASP relaxed six defect structures with PBEsol, and then, with r²SCAN+rVV10, the best at each charge that the defect held. A relaxation stops, often at its first step in the second functional, once it is predicted to gain under 4 meV more in the first or 8 meV in the second, and that gain is counted. One that runs out of steps may have up to 50 meV left. The size correction (after Kumagai and Oba) uses a static permittivity of 19 to 25 by axis.", "The remaining notes are on the crystal's structure and ground state.", "Dy is calculated as trivalent, with its 4f electrons held in the core, so their moment and levels are left out. Its PAW file is pslibrary's, regenerated with an added f projector that was set by agreement with VASP.", "The gap in r²SCAN+rVV10 is typically 20 to 30% too narrow, by our tests.", "The ground state's values with spin–orbit coupling are our DFT code's without it, plus the changes that VASP finds in r²SCAN, since our DFT code can't add it with our PAW files that hold 4f electrons in the core."], "caution": "Some of these results are doubtful; see the notes after them.", "values": {"host_band_gap_eV": 1.84, "stable_charges": [2, 1, 0], "further_charges_may_be_stable": true, "transition_levels": [{"charges": "+2/+1", "above_valence_band_eV": 0.75, "below_conduction_band_eV": 1.08}, {"charges": "+1/0", "above_valence_band_eV": 0.97, "below_conduction_band_eV": 0.87}]}, "structure": {"cell": {"a": 4.127, "c": 23.085}, "sites": [["Tl", "3a", 0, 0, 0], ["Dy", "3b", 0, 0, 0.5], ["Se", "6c", 0, 0, 0.2353]], "relaxed_in": "r²SCAN+rVV10", "starting_structure": "a calculated one from the Materials Project"}, "ground_state": {"method": "r²SCAN+rVV10", "program": "our DFT code", "energy_above_hull_meV_per_atom": 0, "magnetic_order_without_4f_moments": "none"}, "notes_on_the_results": {"notes": ["VASP then ran DD-RSH-CAM on three of the defect's structures and on the perfect cell, with the atoms held. Those are the states that were stable in r²SCAN or might become so, and the hybrid hasn't tested any other charge. The valence-band top is the perfect cell's highest level, moved by DD-RSH-CAM's own step from its k-point to the true top, and the gap of 1.8 eV is DD-RSH-CAM's by our DFT code. These values leave out spin–orbit coupling, which narrows the ground state's gap by 0.09 eV. The 4f electrons of Dy are held in the core, so any band edge, level or trapping that they would bring is left out. The step from the perfect cell's highest filled level to the valence-band top is 0.74 eV, by two DD-RSH-CAM runs in our DFT code on r²SCAN+rVV10's structures: the perfect supercell at its one k-point, and the crystal's own cell on a k-mesh. Having only one k-point shifts that level, usually downwards through the exact exchange, and counting the step from it cancels that error. DD-RSH-CAM's share of exact exchange falls from 100% at short range to 13% at long range, which is the inverse of the crystal's electronic permittivity, and is half way between at 0.4 Å.", "As the Fermi level rises through the gap, the defect's charge goes from +2 to +1, then 0. (+2/+1) lies 0.75 eV above the valence-band top and 1.08 eV below the conduction-band bottom. (+1/0) lies 0.97 eV above the valence-band top and 0.87 eV below the conduction-band bottom. No negative state was found to be stable in the gap.", "Counting from the valence-band top, the study from r²SCAN+rVV10's energies, in HSE06's gap of 1.7 eV, has (+2/+1) at 0.48 eV; (+1/0) at 0.82 eV. That puts (+2/+1) 1.22 eV and (+1/0) 0.88 eV below HSE06's conduction-band bottom.", "At a charge of +2, its 3 nearest Dy (at first 2.86 Å away) move about 0.3 Å outwards, and its 3 nearest Tl (at first 3.29 Å away) move about 0.15 Å outwards. At a charge of +1, with one unpaired electron and 67% of the atoms' spin on three Dy and one Tl, its 3 nearest Dy (at first 2.86 Å away) move about 0.15 Å outwards, and its 3 nearest Tl (at first 3.29 Å away) move about 0.05 Å inwards. At a charge of 0, its 3 nearest Dy (at first 2.86 Å away) move about 0.1 Å outwards, and its 3 nearest Tl (at first 3.29 Å away) move about 0.35 Å inwards.", "No run was made at a negative charge, since the search stops where PBEsol shows no level of the defect's own for more electrons, so such a state isn't ruled out.", "The study in r²SCAN has these doubts, which the hybrid hasn't tested. With the Fermi level at the conduction-band bottom, Tl on Se's site and a distant vacancy of Tl together cost 2.5 eV less, so there this vacancy may turn into such a pair.", "The charge +1 is stable by only 0.11 eV, which is within this method's error, so it may not be stable at all."]}, "run_times": {"this_property": ["Our DFT code, r²SCAN DFPT permittivity and Born charges with their ground state (4 atoms, 196 k-points, 256-point k-mesh for the field's response in a reduced basis, 2,376-point k-mesh for the sum of the electric susceptibility): 4.0 min on 4 vCPUs (AMD EPYC).", "Our DFT code, RPA@r²SCAN dielectric matrix at one q-point with its ground state (4 atoms, 4 k-points, 1,019 empty bands, 150 eV screening cutoff): 10 s on 16 vCPUs (Intel Xeon).", "Our DFT code, DD-RSH-CAM single point (4 atoms, 196 k-points): 49 s on 16 vCPUs (Intel Xeon).", "Our DFT code, DD-RSH-CAM's screened stand-in single point with band energies (4 atoms, 196 k-points, bands at 3 k-points): 60 s on 16 vCPUs (Intel Xeon).", "Our DFT code, r²SCAN single point, 2 runs (4 atoms): 5 s (100 k-points) and 6 s (392 k-points) on 4 vCPUs (AMD EPYC).", "Our DFT code, r²SCAN single point with band energies, 4 runs (4 atoms): from 5 s (100 k-points, bands at 26 k-points) to 7 s (196 k-points, bands at 4 k-points) on 4 vCPUs, summing to 23 s.", "Our DFT code, HSE06 single point with band energies (4 atoms, 196 k-points, bands at 3 k-points): 51 s on 16 vCPUs (Intel Xeon).", "Our DFT code, r²SCAN DFPT Γ-point phonons, permittivity and Born charges with their ground state (4 atoms, 196 k-points, 256-point k-mesh for the field's response in a reduced basis, 2,376-point k-mesh for the sum of the electric susceptibility): 2.6 min on 16 vCPUs (Intel Xeon).", "pydefect, finite-size charge corrections, 8 runs: 2 to 3 s each on 4 vCPUs, summing to 17 s.", "Our DFT code, DD-RSH-CAM single point of the perfect supercell for the step to the valence-band top (48 atoms, 1 k-point): 84 s on 16 vCPUs (Intel Xeon).", "Our DFT code, DD-RSH-CAM single point with band edges for the step to the valence-band top (4 atoms, 196 k-points): 43 s on 16 vCPUs (Intel Xeon).", "Its runs, timed or not, include those on the perfect crystal, and the semilocal search for the defect's structures."]}}